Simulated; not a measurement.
{"formula": "Nb3Zn2N", "space_group": "P4_132", "property": "relaxed structure and formation energy", "method": {"name": "r²SCAN", "program": "dft", "known_error": "On alloys and other crystals with few anions or none in our tests, it missed measured formation enthalpies by 0.05 eV per atom and volumes by 1.5% on average. Its competing phases and elements may have used any of our builds. Put on one zero, their energies agreed within 0.13 meV per atom in nine of ten, but about one magnetic run in fifty ended in another state."}, "notes": ["A learned potential took the relaxation's first steps, and DFT finished it. No distortion of lower symmetry was looked for, except any that an order of spins or orbitals brings, so the crystal may be unstable against one.", "The hull is built from a list of measured and predicted phases of these elements, in the same method. Most of those were relaxed by a learned potential and then loosely by DFT, which in a few left the potential's cell as it was.", "In our tests the cohesive energies of 22 transition metals missed by 0.4 eV per atom on average, and a compound carries its elements' errors in proportion.", "The states at the Fermi level are averaged over about 0.1 eV.", "The formation energy is relative to bcc Nb, hcp Zn and N₂ molecules.", "Our list of phases has no other structure of this formula, so none was compared."], "values": {"formation_energy_eV_per_atom": -0.673, "energy_above_hull_meV_per_atom": 0, "cohesive_energy_eV_per_atom": 5.18, "band_gap_eV": 0.0, "states_at_fermi_level_per_eV_per_atom": 0.2, "unenhanced_sommerfeld_coefficient_mJ_per_K2_per_mol_of_atoms": 0.47, "density_g_per_cm3": 8.28, "volume_Å3_per_atom": 14.15, "magnetic_order": "none", "dimensions_of_bonding": 3, "is_polar": false, "nearest_neighbours_Å": {"Nb–N": 2.18, "Zn–Zn": 2.58}, "neighbours": {"Nb": "2 N at 2.18 Å (158° apart), 6 Nb (2 at 2.86 and 4 at 2.96 Å) and 6 Zn (2 at 2.88, 2 at 2.90 and 2 at 2.99 Å)", "Zn": "3 Zn at 2.58 Å and 9 Nb (3 at 2.88, 3 at 2.90 and 3 at 2.99 Å)", "N": "6 Nb at 2.18 Å"}, "lowest_mixture_of_other_formulas": [{"formula": "Nb3Zn3N", "space_group": "Fd-3m", "share_of_atoms": 0.389, "formation_energy_eV_per_atom": -0.611, "structure_is_from": "the Materials Project"}, {"formula": "Nb6Zn6N", "space_group": "Fd-3m", "share_of_atoms": 0.361, "formation_energy_eV_per_atom": -0.459, "structure_is_by_analogy": true}, {"formula": "Nb2N", "space_group": "P-31m", "share_of_atoms": 0.25, "formation_energy_eV_per_atom": -1.052, "structure_is_from": "the Materials Project"}], "energy_above_that_mixture_meV_per_atom": -6}, "structure": {"cell": {"a": 6.977}, "sites": [["Nb", "12d", 0.125, 0.2077, 0.4577], ["Zn", "8c", 0.0719, 0.0719, 0.0719], ["N", "4a", 0.375, 0.375, 0.375]], "relaxed_in": "r²SCAN", "before_relaxation": {"source": "a calculated one from the Alexandria database", "space_group": "P4_132", "cell": {"a": 7.037}, "sites": [["Nb", "12d", 0.125, 0.2089, 0.4589], ["Zn", "8c", 0.072, 0.072, 0.072], ["N", "4a", 0.375, 0.375, 0.375]]}}, "notes_on_the_results": {"notes": ["The relaxed crystal is itself among the listed phases, one built by analogy with a form of V₃Zn₂N.", "No lower state came from starting with parallel spins."]}, "run_times": {"relaxation_and_ground_state": ["The learned potential PET-MAD, first guess at the structure, which DFT may not use (24 atoms): 10 s on 4 vCPUs (AMD EPYC).", "r²SCAN single point, 5 runs (24 atoms): from 13 s (5×5×5 k-mesh, light settings) to 33 s (256 k-points) on 4 vCPUs (AMD EPYC), summing to 1.9 min.", "r²SCAN relaxation (24 atoms, 108 k-points, 4 steps): 10 s on 16 vCPUs (AMD EPYC).", "r²SCAN single point with band energies (24 atoms, 128 k-points, bands at 48 k-points): 14 s on 16 vCPUs (AMD EPYC).", "Together these used 15 vCPU-minutes."]}}